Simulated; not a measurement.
{"reaction": "Ge(OMe)4 + H2S → Ge(OMe)3(SH) + MeOH", "what": "Exchange of OMe in tetramethoxygermane with H2S, in the gas", "ligands": {"OMe": "methoxo", "SH": "sulfanyl"}, "about": "Each species is calculated as one uncharged molecule in vacuum, in its lowest form found, whatever its form in a real solid, liquid or vapour. Molecules are chosen to fill series, and some have never been made.", "series": ["Exchange of OMe in M(OMe)4 with H2S, in the gas", "Exchange of X in GeX4 with H2S, in the gas", "Exchange of OMe in Ge(OMe)4 with a co-reactant, in the gas"], "method": {"program": "The DFT code, in Gaussian basis sets, with all electrons and scalar relativity (X2C).", "structures": "Shapes, conformers and spins were searched with the learned potential OrbMol-v2. The lowest few of each spin were then relaxed in PBE0-D3(BJ), which also gave the harmonic vibrations. That used x2c-TZVPPall on C and H, and the energies' basis on other atoms.", "energies": "Single points on those structures, each with a search for lower electronic states, in x2c-TZVPPall (quadruple zeta from K on) with added diffuse functions, and with no counterpoise correction. Open shells are unrestricted, and so is a singlet where that lowers it. Each species has the spin that is lowest in ωB97M-V, which is the main method. ωB97M(2) is a double hybrid.", "CCSD(T)": "On restricted Hartree–Fock orbitals, in x2c-TZVPPall, plus MP2's change on going to x2c-QZVPPall with added diffuse functions. Hf to Hg instead have cc-pwCVTZ-PP and cc-pwCVQZ-PP, with core potentials. The valence is correlated, with any shells just under it, and the rest is frozen. It isn't extrapolated to a complete basis.", "thermal_terms": "An ideal gas at 1 bar, of rigid rotors with PBE0-D3(BJ)'s unscaled harmonic vibrations. The entropy of modes under about 100 cm⁻¹ is damped by Grimme's formula. Only one conformer counts, so entropies and free energies of floppy molecules are rough. All the methods share these terms, and the spin–orbit shift.", "charges_and_bond_orders": "Intrinsic charges and spin populations come from the DFT code's own form of intrinsic atomic orbitals, and bond orders are Wiberg–Mayer indices in similar orbitals.", "spin_orbit_coupling": "Only degenerate radicals' first-order lowering is counted, from their PBE0 orbitals, or for a free atom from the DFT code's built-in PBE atom."}, "check_against_measurements": "This reaction counts as unchecked, as the check had too few cases like it. On 30 measured exchange enthalpies (nearly all the mean, per ligand, of replacing all of a centre's halides, methyls or hydrides with HF or water), ωB97M-V is off by a mean of 5 kJ/mol (11%), and passes the marks that were set beforehand.", "check_of_the_search": "Of 139 random reactions that were searched again, with 2.5 times the effort and other random starts, 0 of 263 species and 2 of 32 saddles came out over 4 kJ/mol lower. The largest fall in a barrier was 41 kJ/mol (13%). The reaction enthalpies moved by a mean of 0.1 kJ/mol (0.04%). That leaves out 1 whose repeat hadn't ended.", "products_less_reactants": {"enthalpy_at_298_K_kJ_per_mol": {"ωB97M-V": -5.6, "PBE0-D3(BJ)": -14.7, "r²SCAN-D4": -7.7, "ωB97M(2)": -4.7, "CCSD(T)": -2.5}, "agreement": "The 5 values leave its sign open, as at least one is within 4 kJ/mol of zero. They span 12 kJ/mol, or 216% of ωB97M-V's.", "its_parts_kJ_per_mol": {"ωB97M-V electronic energy": -13.2, "spin–orbit shift": 0.0, "PBE0-D3(BJ) zero-point energy": 9.1, "heating to 298 K": -1.6}, "PBE0-D3(BJ)_entropy_at_298_K_J_per_mol_K": 24, "ωB97M-V_Gibbs_energy_at_1_bar_kJ_per_mol": {"298 K": -13, "500 K": -19, "700 K": -26}, "D3(BJ)_dispersion's_part_of_PBE0's_value_kJ_per_mol": -1.1}, "barrier": {"path": "One step, in the reactant's spin, in which one molecule of the co-reactant binds to the centre, and passes a hydrogen to the leaving ligand's donor atom. No other mechanism was searched, and one may be faster. Any complex of the two reactants isn't calculated here. Where a Lewis acid meets a base such as NH3 or H2O, the barrier from their complex can be higher by 100 kJ/mol or more.", "search": "It's the lowest found in 40 tries with the learned potential OrbMol-v2, refined in PBE0-D3(BJ). Only the potential's own saddle, which lies close by, was followed downhill to both sides.", "check_against_measurements": "This kind of step is unchecked, as the check had no such case. A check on 9 measured activation energies (of β-hydride elimination from alkyls of B, Al and Ga, and of the decay of SiH4, Si2H6 and GeH4) missed its marks, as only 5 gave a saddle in PBE0. With ωB97M-V added for such saddles, 9 of the same cases give one, and ωB97M-V is off by a mean of 10 kJ/mol (6.3%), and most on Si2H6, whose saddle lies under its products. Its changes between like molecules are 83% off, and too few are clear for a verdict.", "from_the_separate_reactants_to_the_saddle_without_tunnelling": {"enthalpy_at_298_K_kJ_per_mol": {"ωB97M-V": 72.7, "PBE0-D3(BJ)": 56.2, "r²SCAN-D4": 49.8, "ωB97M(2)": 74.8, "CCSD(T)": 78.4}, "agreement": "The 5 values agree on its sign. They span 29 kJ/mol, or 39% of ωB97M-V's.", "its_parts_kJ_per_mol": {"ωB97M-V electronic energy": 75.1, "spin–orbit shift": 0.0, "PBE0-D3(BJ) zero-point energy": 2.6, "heating to 298 K": -5.1}, "PBE0-D3(BJ)_entropy_at_298_K_J_per_mol_K": -162, "ωB97M-V_Gibbs_energy_at_1_bar_kJ_per_mol": {"298 K": 121, "500 K": 152, "700 K": 183}, "D3(BJ)_dispersion's_part_of_PBE0's_value_kJ_per_mol": -15.5}, "saddle_in_PBE0-D3(BJ)": {"imaginary_wavenumber_cm⁻¹": 835, "breaking": [{"bond": "S–H", "length_Å": 1.606, "order": 0.52}, {"bond": "Ge–O", "length_Å": 1.895, "order": 0.53}], "forming": [{"bond": "O–H", "length_Å": 1.223, "order": 0.38}, {"bond": "Ge–S", "length_Å": 2.697, "order": 0.35}], "moving_hydrogen's_intrinsic_charge_e": 0.26, "centre's_intrinsic_charge_e": 1.54, "atoms_Å": "Ge 0.000 0.000 0.000; C 2.342 1.342 1.043; O 1.037 1.506 0.495; H 2.284 0.987 2.074; H 2.895 0.620 0.444; H 2.844 2.309 1.016; C 0.235 -2.477 1.191; O -0.282 -1.158 1.294; H -0.127 -2.989 0.297; H 1.326 -2.485 1.172; H -0.115 -3.016 2.072; C 1.748 -0.353 -2.111; O 1.312 -0.829 -0.859; H 2.576 -0.984 -2.438; H 2.107 0.682 -2.056; H 0.953 -0.397 -2.860; C -2.396 0.758 -1.302; O -1.075 0.268 -1.356; H -2.994 0.259 -0.537; H -2.420 1.834 -1.111; H -2.838 0.566 -2.282; S -1.414 1.634 1.615; H 0.120 1.886 1.209; H -1.093 0.814 2.627"}}, "rates": {"method": "Transition-state theory for this one path, with no tunnelling or recrossing, for a free precursor molecule in 100 Pa of the co-reactant. It's capped where the step or its reverse would outrun the collisions of hard spheres 5 Å across. Where the two bind by over about 90 kJ/mol, most of the precursor can be held as their complex, and reacts more slowly than this. It's the forward rate alone, in the high-pressure limit, so a small molecule at a reactor's pressure can be far slower, and a surface far faster. The rates aren't checked against measurements, and an error of 10 kJ/mol changes one 8-fold at 300 °C. The methods share their entropies, whose error can be tenfold too, and isn't in the spread.", "200 °C": {"log10_of_the_rate_per_s": {"ωB97M-V": -6.4, "PBE0-D3(BJ)": -4.6, "r²SCAN-D4": -3.8, "ωB97M(2)": -6.6, "CCSD(T)": -7.0}, "spread_across_methods_in_powers_of_ten": 3.2, "in_ωB97M-V": {"set_by": "the saddle", "ΔH_kJ_per_mol": 73, "log10_of_the_prefactor_of_exp(−ΔH/RT)_per_s": 1.7}}, "300 °C": {"log10_of_the_rate_per_s": {"ωB97M-V": -4.8, "PBE0-D3(BJ)": -3.3, "r²SCAN-D4": -2.7, "ωB97M(2)": -5.0, "CCSD(T)": -5.4}, "spread_across_methods_in_powers_of_ten": 2.6, "in_ωB97M-V": {"set_by": "the saddle", "ΔH_kJ_per_mol": 74, "log10_of_the_prefactor_of_exp(−ΔH/RT)_per_s": 1.9}}, "400 °C": {"log10_of_the_rate_per_s": {"ωB97M-V": -3.7, "PBE0-D3(BJ)": -2.4, "r²SCAN-D4": -1.9, "ωB97M(2)": -3.9, "CCSD(T)": -4.2}, "spread_across_methods_in_powers_of_ten": 2.2, "in_ωB97M-V": {"set_by": "the saddle", "ΔH_kJ_per_mol": 75, "log10_of_the_prefactor_of_exp(−ΔH/RT)_per_s": 2.1}}}, "species": [{"species": "Ge(OMe)4", "name": "tetramethoxygermane", "formula": "C4H12GeO4", "spin": "singlet", "starts_relaxed": {"by the learned potential": 32, "by DFT, until clearly higher": 3}, "in_PBE0-D3(BJ)": {"bonds_to_the_centre": [{"ligand": "OMe", "count": 4, "distances_Å": {"Ge–O": 1.749}, "bond_order": 0.78, "relaxed_force_constant_N_per_m": 413, "ligand's_intrinsic_charge_e": -0.42}], "angles_degrees": {"O–Ge–O": [107, 114]}, "centre's_charge_e": {"intrinsic": 1.67, "Bader": 2.49}, "dipole_moment_D": 0.04, "highest_filled_level_eV": -8.12, "orbital_gap_eV": 7.87, "zero_point_energy_kJ_per_mol": 443.4, "entropy_at_298_K_J_per_mol_K": 492, "strongest_harmonic_infrared_bands_[cm⁻¹,km/mol]": [[680, 215], [1105, 860], [3023, 248], [3092, 109], [3122, 96]], "atoms_Å": "Ge 0.000 0.000 0.000; C -1.197 -0.711 2.353; O -0.391 -1.138 1.269; H -1.298 -1.555 3.037; H -0.740 0.125 2.889; H -2.196 -0.412 2.020; C -1.924 -0.510 -1.874; O -1.359 0.453 -1.002; H -1.185 -0.894 -2.583; H -2.352 -1.352 -1.322; H -2.723 -0.019 -2.430; C 2.295 -1.417 -0.462; O 1.173 -0.774 -1.039; H 2.931 -0.710 0.080; H 2.875 -1.852 -1.276; H 1.994 -2.215 0.223; C 0.782 2.621 -0.007; O 0.577 1.458 0.774; H 1.571 2.474 -0.752; H -0.132 2.929 -0.521; H 1.091 3.419 0.670"}}, {"species": "H2S", "name": "hydrogen sulfide", "formula": "H2S", "smiles": "S", "spin": "singlet"}, {"species": "Ge(OMe)3(SH)", "name": "trimethoxy(sulfanyl)germane", "formula": "C3H10GeO3S", "spin": "singlet", "starts_relaxed": {"by the learned potential": 32, "by DFT, until clearly higher": 3}, "in_PBE0-D3(BJ)": {"bonds_to_the_centre": [{"ligand": "OMe", "count": 3, "distances_Å": {"Ge–O": 1.75}, "bond_order": 0.78, "relaxed_force_constant_N_per_m": 409, "ligand's_intrinsic_charge_e": -0.41}, {"ligand": "SH", "count": 1, "distances_Å": {"Ge–S": 2.197}, "bond_order": 0.93, "relaxed_force_constant_N_per_m": 229, "ligand's_intrinsic_charge_e": -0.19}], "angles_degrees": {"O–Ge–O": [105, 107, 113], "O–Ge–S": [107, 109, 115]}, "centre's_charge_e": {"intrinsic": 1.44, "Bader": 2.25}, "dipole_moment_D": 0.5, "highest_filled_level_eV": -7.79, "orbital_gap_eV": 7.3, "zero_point_energy_kJ_per_mol": 357.2, "entropy_at_298_K_J_per_mol_K": 483, "strongest_harmonic_infrared_bands_[cm⁻¹,km/mol]": [[663, 89], [672, 88], [1100, 556], [1119, 76], [3021, 174]], "atoms_Å": "Ge 0.000 0.000 0.000; C 2.284 1.075 1.042; O 1.288 0.081 1.183; H 1.865 2.080 1.144; H 2.796 1.001 0.077; H 3.018 0.917 1.833; C -1.449 -1.357 1.871; O -1.063 -1.296 0.507; H -0.585 -1.486 2.527; H -1.992 -0.457 2.177; H -2.111 -2.216 1.982; C -1.882 1.844 -0.779; O -0.765 1.583 0.047; H -2.743 1.230 -0.498; H -2.146 2.894 -0.652; H -1.660 1.666 -1.836; S 0.638 -0.439 -2.056; H 0.575 -1.760 -1.824"}}, {"species": "MeOH", "name": "methanol", "formula": "CH4O", "smiles": "CO", "spin": "singlet"}], "run_times": ["search over shapes, conformers and spins, with the learned potential OrbMol-v2, 4 runs (3 to 21 atoms): 13 to 188 s each on 4 vCPUs (AMD EPYC).", "PBE0-D3(BJ) relaxations and vibrations, in the DFT code, 2 runs (18 to 21 atoms): 301 to 332 s each on 8 vCPUs (AMD EPYC).", "single points in four functionals, with PBE0's charges and bond orders, in the DFT code, 3 runs (18 to 24 atoms): 116 to 210 s each on 8 vCPUs (AMD EPYC).", "PBE0-D3(BJ) relaxations and vibrations, in the DFT code, 2 runs (3 to 6 atoms): 8 to 16 s each on 4 vCPUs (AMD EPYC).", "single points in four functionals, with PBE0's charges and bond orders, in the DFT code, 2 runs (3 to 6 atoms): 10 to 20 s each on 4 vCPUs (AMD EPYC).", "CCSD(T) in a triple-zeta basis, and MP2 in a quadruple-zeta one, in the DFT code (21 atoms): 414 s on 32 vCPUs (AMD EPYC).", "CCSD(T) in a triple-zeta basis, and MP2 in a quadruple-zeta one, in the DFT code, 2 runs (3 to 6 atoms): 5 to 7 s each on 4 vCPUs (AMD EPYC).", "CCSD(T) in a triple-zeta basis, and MP2 in a quadruple-zeta one, in the DFT code (18 atoms): 538 s on 16 vCPUs (AMD EPYC).", "search for the saddle point, with the learned potential OrbMol-v2 (24 atoms): 1,118 s on 4 vCPUs (AMD EPYC).", "PBE0-D3(BJ) saddle search and vibrations, in the DFT code (24 atoms): 224 s on 8 vCPUs (AMD EPYC).", "CCSD(T) in a triple-zeta basis, and MP2 in a quadruple-zeta one, in the DFT code (24 atoms): 38 s on one H200."]}